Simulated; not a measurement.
{"formula": "YbTcRhSi2", "space_group": "I-4m2", "property": "relaxed structure and formation energy", "method": {"name": "r²SCAN", "program": "our DFT code", "known_error": "On alloys and other crystals with few anions or none in our tests, it missed measured formation enthalpies by 0.05 eV per atom and volumes by 1.5% on average. Its competing phases and elements may have used any of our builds. Put on one zero, their energies agreed within 0.13 meV per atom in nine of ten, but about one magnetic run in fifty ended in another state."}, "notes": ["A learned potential took the relaxation's first steps, and DFT finished it. No distortion of lower symmetry was looked for, except any that an order of spins or orbitals brings, so the crystal may be unstable against one.", "The values with spin–orbit coupling rest on a further run, with no atom moved and the spins started along c. All the others leave it out. In our tests on six compounds, our DFT code and VASP differed by 0.01 eV per atom on average in the coupling's effect on the formation energy.", "The hull is built from a list of measured and predicted phases of these elements, in the same method. Most of those were relaxed by a learned potential and then loosely by DFT, which in a few left the potential's cell as it was.", "In our tests the cohesive energies of 22 transition metals missed by 0.4 eV per atom on average, and a compound carries its elements' errors in proportion.", "The density takes Tc's mass number as 98.", "The formation energy is relative to fcc Yb, hcp Tc, fcc Rh and diamond Si.", "Our list of phases has no other structure of this formula, so none was compared.", "r²SCAN binds trivalent Yb too weakly, by about 0.6 eV for each Yb atom beyond its usual error, and divalent YbCl₂ by 0.4, in our tests against measurement. It also puts Yb's filled 4f levels too high, which narrows the gap of a compound of divalent Yb or closes it.", "Technetium has no stable isotope, so this crystal is radioactive."], "caution": "Some of these results are doubtful; see the notes after them.", "structure": {"cell": {"a": 4.183, "c": 9.592}, "sites": [["Yb", "2a", 0, 0, 0], ["Tc", "2c", 0, 0.5, 0.25], ["Rh", "2d", 0, 0.5, 0.75], ["Si", "4e", 0, 0, 0.3682]], "relaxed_in": "r²SCAN", "before_relaxation": {"source": "a calculated one from the Open Quantum Materials Database", "space_group": "I-4m2", "cell": {"a": 4.216, "c": 9.637}, "sites": [["Yb", "2a", 0, 0, 0], ["Tc", "2c", 0, 0.5, 0.25], ["Rh", "2d", 0, 0.5, 0.75], ["Si", "4e", 0, 0, 0.369]]}}, "values": {"formation_energy_eV_per_atom": -0.878, "energy_above_hull_meV_per_atom": 0, "cohesive_energy_eV_per_atom": 5.49, "band_gap_eV": 0.0, "states_at_fermi_level_per_eV_per_atom": null, "unenhanced_sommerfeld_coefficient_mJ_per_K2_per_mol_of_atoms": null, "density_g_per_cm3": 8.51, "volume_Å3_per_atom": 16.79, "magnetic_order": "antiferromagnetic", "kind_of_order_is_decided_in_this_method": false, "net_moment_μB_per_formula_unit": 0.0, "formation_energy_with_spin_orbit_eV_per_atom": -0.888, "band_gap_with_spin_orbit_eV": 0.0, "states_at_fermi_level_with_spin_orbit_per_eV_per_atom": null, "dimensions_of_bonding": 3, "is_polar": false, "nearest_neighbours_Å": {"Rh–Si": 2.38, "Tc–Si": 2.38, "Yb–Tc": 3.18}, "neighbours": {"Yb": "4 Tc at 3.18 Å, 4 Rh at 3.18 Å and 8 Si at 3.22 Å [2 more Si at 3.53 Å]", "Tc": "4 Si at 2.38 Å, 4 Rh at 2.96 Å and 4 Yb at 3.18 Å", "Rh": "4 Si at 2.38 Å, 4 Tc at 2.96 Å and 4 Yb at 3.18 Å", "Si": "2 Tc at 2.38 Å, 2 Rh at 2.38 Å, 1 Si at 2.53 Å and 4 Yb at 3.22 Å [1 more Yb at 3.53 Å]"}, "lowest_mixture_of_other_formulas": [{"formula": "YbRh2Si2", "space_group": "I4/mmm", "share_of_atoms": 0.5, "formation_energy_eV_per_atom": -1.123, "structure_is_from": "the Materials Project"}, {"formula": "YbTc2Si2", "space_group": "I4/mmm", "share_of_atoms": 0.5, "formation_energy_eV_per_atom": -0.582, "structure_is_by_analogy": true}], "energy_above_that_mixture_meV_per_atom": -25}, "notes_on_the_results": {"notes": ["The magnetic order is undecided, since the lowest states are too close to rank with confidence. DFT often gives a metal weak moments that the real one lacks, so this one's may not be real.", "Spin–orbit coupling takes its largest spin moment from 0.30 to 0.20 μB.", "No value is given for the states at the Fermi level or the Sommerfeld coefficient, since the states vary too steeply with energy there for an average to describe them."]}, "run_times": {"relaxation_and_ground_state": ["The learned potential PET-MAD, first guess at the structure, which DFT may not use (5 atoms): 10 s on 4 vCPUs (AMD EPYC).", "Our DFT code, r²SCAN single point, 9 runs (spin-polarised): from 34 s (5 atoms, 128 k-points) to 3.4 min (5 atoms, 1,125 k-points) on 4 vCPUs (Intel Xeon), summing to 17 min.", "Our DFT code, r²SCAN relaxation (5 atoms, 512 k-points, spin-polarised, 6 steps): 7.9 min on 4 vCPUs (Intel Xeon).", "Our DFT code, r²SCAN single point (5 atoms, 400 k-points, light settings): 8 s on 4 vCPUs (Intel Xeon).", "Our DFT code, r²SCAN single point, 2 runs (10 atoms, spin-polarised): 17 s (256 k-points, light settings) and 38 s (576 k-points) on 16 vCPUs (Intel Xeon).", "Our DFT code, r²SCAN relaxation (10 atoms, 576 k-points, spin-polarised, 4 steps): 47 s on 16 vCPUs (Intel Xeon).", "Our DFT code, r²SCAN single point with band energies (10 atoms, 576 k-points, bands at 414 k-points, spin-polarised): 1.9 min on 16 vCPUs (Intel Xeon).", "Our DFT code, r²SCAN single point with density of states (10 atoms, 147 k-points, 1,176-point k-mesh for the density of states, spin-polarised): 32 s on 16 vCPUs (Intel Xeon).", "Our DFT code, r²SCAN+SOC single point with density of states (10 atoms, 147 k-points, 1,176-point k-mesh for the density of states): 92 s on 16 vCPUs (Intel Xeon).", "Together these used 3.2 vCPU-hours."]}}